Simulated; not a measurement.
{"formula": "LiAsSe2", "space_group": "Cc", "property": "point defect", "of": {"defect": "Sn on As's site"}, "method": {"name": "r²SCAN supercell at one k-point, searched from several starting structures in PBEsol, corrected for its size, and set against HSE06's band edges", "program": "VASP 6.6.1, with our DFT code for the band edges and the permittivity, and pydefect 0.10.1 for the correction"}, "notes": ["Charges from +1 to −1 were calculated, in a supercell of 48 atoms whose images lie 10.7 Å apart. There, at one mean-value k-point, away from Γ, VASP relaxed nine defect structures with PBEsol, and then, with r²SCAN, the best at each charge that the defect held. A relaxation stops, often at its first step in the second functional, once it is predicted to gain under 4 meV more in the first or 8 meV in the second, and that gain is counted. One that runs out of steps may have up to 50 meV left. The size correction (after Kumagai and Oba) uses a static permittivity of 10.9 to 18.7 by axis.", "Only the nearest neighbours are listed, so longer bonds may be left out."], "caution": "Some of these results are doubtful; see the notes after them.", "values": {"host_band_gap_eV": 1.28, "stable_charges": [0, -1], "transition_levels": [{"charges": "0/-1", "above_valence_band_eV": 0.69, "below_conduction_band_eV": 0.59}], "formation_energy_with_fermi_level_at_valence_band_top_eV": {"0": 0.78, "-1": 1.48}, "formation_energy_with_fermi_level_in_mid_gap_eV": 0.78, "growth_for_these_energies": {"favours_the_defect": "most", "chemical_potentials_from_elements_at_0_K_eV": {"Sn": -0.91, "As": 0.0}, "in_equilibrium_with": ["solid As₄Se₄ from the Materials Project", "solid Li₂SnSe₃ from the Materials Project"]}, "unpaired_electrons": {"0": 1, "-1": 0}, "capture_of_a_carrier": {"charge_before": -1, "captures": "hole", "zero_phonon_line_eV": 0.7, "relaxation_energy_eV": 0.18, "mean_phonon_energy_meV": 17, "huang_rhys_factor": 10.5, "classical_barrier_to_nonradiative_capture_eV": 0.37, "emission_peak_if_radiative_eV": 0.52, "emission_width_at_300_K_eV": 0.23}}, "structure": {"cell": {"a": 12.48, "b": 5.612, "c": 5.637, "beta": 112.72}, "sites": [["Li", "4a", 0, 0.2323, 0], ["As", "4a", 0.2155, 0.283, 0.6711], ["Se", "4a", 0.0136, 0.2634, 0.5193], ["Se", "4a", 0.2574, 0.2869, 0.2768]], "relaxed_in": "r²SCAN", "starting_structure": "a measured one from the Crystallography Open Database"}, "ground_state": {"method": "r²SCAN", "program": "our DFT code", "energy_above_hull_meV_per_atom": 0, "magnetic_order": "none"}, "notes_on_the_results": {"notes": ["Aligned by the mean electrostatic potential, HSE06's valence-band top lies 0.21 eV below r²SCAN's, and its conduction-band bottom 0.15 eV above r²SCAN's, whose gap is 0.92 eV with the supercell's settings. Unless it is said below, a deep level stays put while those edges move, so its depth changes by that edge's shift.", "At a charge of −1, it has 5 Se at 2.57 to 3.07 Å, where As had 4 Se at 2.33 to 3.26 Å. At a charge of 0, with one unpaired electron and 36% of the atoms' spin on one Sn and one Se, it has 4 Se at 2.52 to 3.05 Å, where As had 3 Se at 2.33 to 2.49 Å.", "At a charge of −1 the defect can capture a hole from the valence-band top, which frees 0.70 eV. The atoms then move, by 2.4 amu^½ Å in mass-weighted distance, and give 0.18 eV to phonons, so the emission peaks at 0.52 eV. Of that relaxation, 0.05 eV is the correction for the cell's size, mostly for the ions' polarisation beyond it. The motion and its forces are only those within the cell. By the forces that set off that motion, the phonons' mean energy is 17 meV, and so the Huang–Rhys factor is 10. That makes the band 0.13 eV wide at half its height in the cold, and 0.23 eV at 300 K. The two states' parabolas cross 0.37 eV up, which is the classical barrier to capture without light. Any error in HSE06's gap passes into these energies. Stiff modes rule the phonons' mean energy, so the Huang–Rhys factor is a lower bound. In our tests in GaN, this method's emission peaks were 0.15 to 0.9 eV too low.", "These further numbers aren't settled. A state at a charge of +1 isn't counted, since a carrier is too loosely held for this method to be trusted on its energy. If it is counted, then by r²SCAN's own states, at +1, 0 and −1, (+1/0) lies 0.02 eV above the valence-band top. A carrier in a wide orbital is counted from its band edge there, and moves with it from r²SCAN to HSE06. The energy of so spread a hole depends on the cell. At its one k-point, the perfect crystal's highest filled level lies 0.09 eV below the valence-band top.", "The remaining notes are on the crystal's structure and ground state.", "Learned potentials relaxed some other structures of this formula and put them higher, and DFT didn't calculate them, so one may still be lower.", "At its size, the gap in r²SCAN is typically 20 to 40% too narrow, by our tests, and can be under half the real one."], "on_the_method": {"known_error": "Twenty donors' levels were 0.15 eV from measured ones on average, but the seven deeper than 0.1 eV were 0.4 off and the worst 1.4; formation energies were 0.5 eV off for Schottky and Frenkel pairs, nearly all in halides, and a like calculation of neutral oxygen vacancies was 0.8 eV off."}}, "run_times": {"this_property": ["Our DFT code, r²SCAN single point (8 atoms, 48 k-points): 11 s on 4 vCPUs (AMD EPYC).", "Our DFT code, HSE06 single point with band energies (8 atoms, 100 k-points, bands at 3 k-points): 2.2 min on 16 vCPUs (AMD EPYC).", "Our DFT code, r²SCAN single point with band energies (8 atoms, 5×5×5 k-mesh, bands at 4 k-points): 14 s on 4 vCPUs (AMD EPYC).", "Our DFT code, r²SCAN DFPT Γ-point phonons, permittivity and Born charges with their ground state (8 atoms, 128 k-points, 432-point k-mesh for the density and further k-points of its own for the field's response): 2.6 min on 16 vCPUs (AMD EPYC).", "pydefect, finite-size charge corrections, 10 runs: 3 to 4 s each on 4 vCPUs (AMD EPYC), summing to 37 s.", "Its runs, timed or not, include those on the perfect crystal, and any on an element, but not those behind its hull of competing phases."]}}